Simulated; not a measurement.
{"property": "how strain changes a hop's barrier", "host": "rhombohedral LaAlO3", "formula": "LaAlO3", "defect": "an interstitial Ni", "symbol": "Ni_i", "charges": [2], "method": "Plane-wave PAW DFT, as the runs below name it.", "no_result": "The saddle search didn't converge in 20 steps: the largest force is 1.50e+00 eV/Å against 2.5e-02, and the curvature +0.692 eV/Å².", "run_times": ["r²SCAN relaxation and search for lower states of the perfect supercell, in the DFT code (160 atoms): 339 s on 8 vCPUs (AMD EPYC).", "r²SCAN relaxation and search for lower states, in the DFT code (161 atoms): 447 s on 8 vCPUs (AMD EPYC 9755).", "r²SCAN relaxations and searches for lower states under strain of the perfect supercell, in the DFT code, 4 runs (160 atoms): 477 to 950 s each on 8 vCPUs (AMD EPYC).", "r²SCAN relaxations and searches for lower states under strain, in the DFT code (161 atoms): 3,951 s on 8 vCPUs (AMD EPYC 9755).", "r²SCAN saddle search and search for lower states, in the DFT code, 2 runs (161 atoms): 4,656 to 5,353 s each on 8 vCPUs (AMD EPYC 9755)."]}